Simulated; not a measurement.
{"formula": "AlPSeS3", "space_group": "P1", "property": "band gap under pressure", "method": {"name": "r²SCAN, from cells of slightly less and more volume with the shape and atoms relaxed, at 0 K", "program": "dft", "known_error": "In our tests of r²SCAN on nine mostly stiff crystals without moments, the gap's dE/d ln V was on average 1.0 eV from the measured one and its dE/dP 7 meV per GPa, though a soft crystal's error per GPa can be many times that."}, "notes": ["The remaining notes are on the crystal's structure and ground state.", "The gap in r²SCAN is typically 20 to 30% too narrow, by our tests."], "caution": "Some of these results are doubtful; see the notes after them.", "structure": {"cell": {"a": 5.64, "b": 5.745, "c": 5.917, "alpha": 117.84, "beta": 118.35, "gamma": 89.97}, "sites": [["Al", "1a", 0, 0, 0], ["P", "1a", 0.256, 0.7638, 0.5078], ["Se", "1a", 0.8875, 0.4089, 0.2497], ["S", "1a", 0.1552, 0.0951, 0.7521], ["S", "1a", 0.3489, 0.8582, 0.2584], ["S", "1a", 0.5971, 0.6664, 0.7526]], "relaxed_in": "r²SCAN", "starting_structure": "a calculated one from the Open Quantum Materials Database"}, "values": {"gap_slope_with_pressure_meV_per_GPa": -116, "gap_slope_with_log_volume_eV": 2.84, "least_direct_gap_slope_with_log_volume_eV": 0.52, "hydrostatic_bulk_modulus_GPa": 24.4}, "ground_state": {"method": "r²SCAN", "program": "dft", "energy_above_hull_meV_per_atom": 20, "band_gap_eV": 2.35, "magnetic_order": "none"}, "notes_on_the_results": {"notes": ["With 2% less and more volume (steps of 0.02 in ln V), and the shape and atoms relaxed, the pressure changes by +0.51 and −0.46 GPa, which is a bulk modulus of 24.4 GPa. Each 1% of volume changes a by 0.46%, b by 0.53% and c by 0.22%, and the angles too.", "The r²SCAN gap changes by −58 meV when squeezed and by +56 meV when stretched, so dE/d ln V is 2.84 eV and dE/dP is −116.3 meV per GPa.", "The least direct gap changes by −10 meV when squeezed and by +10 meV when stretched, so its dE/d ln V is 0.52 eV and its dE/dP is −21.2 meV per GPa.", "A slope of under 1 eV in the volume is within the method's error, so even its sign is unsure."]}, "run_times": {"this_property": ["r²SCAN relaxation in a fixed cell, 9 runs (6 atoms, 294 k-points): from 13 s (3 steps) to 26 s (5 steps) on 16 vCPUs (AMD EPYC), summing to 3.0 min.", "r²SCAN single point with band energies, 3 runs (6 atoms, 4×4×4 k-mesh): from 10 s (bands at 120 k-points) to 15 s (bands at 125 k-points) on 4 vCPUs (AMD EPYC), summing to 36 s.", "Together these used 50 vCPU-minutes."]}}